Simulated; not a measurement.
{"formula": "Sc4Pd15Sn", "space_group": "P4/mmm", "property": "relaxed structure and formation energy", "method": {"name": "r²SCAN", "program": "dft", "known_error": "On alloys and other crystals with few anions or none in our tests, it missed measured formation enthalpies by 0.05 eV per atom and volumes by 1.5% on average. Its competing phases and elements may have used any of our builds. Put on one zero, their energies agreed within 0.13 meV per atom in nine of ten, but about one magnetic run in fifty ended in another state."}, "notes": ["A learned potential took the relaxation's first steps, and DFT finished it. No distortion of lower symmetry was looked for, except any that an order of spins or orbitals brings, so the crystal may be unstable against one.", "The values with spin–orbit coupling rest on a further run, with no atom moved. All the others leave it out.", "The hull is built from a list of measured and predicted phases of these elements, in the same method. Most of those were relaxed by a learned potential and then loosely by DFT, which in a few left the potential's cell as it was.", "In our tests the cohesive energies of 22 transition metals missed by 0.4 eV per atom on average, and a compound carries its elements' errors in proportion.", "The states at the Fermi level are averaged over about 0.1 eV.", "A label such as Sc1 counts that element's sites, in the structure's order.", "The formation energy is relative to hcp Sc (ferromagnetic in r²SCAN, unlike the real metal; the moments lower that metal by about 40 meV per Sc atom), fcc Pd (ferromagnetic in r²SCAN, unlike the real metal; the moments lower that metal by about 10 meV per Pd atom) and grey Sn.", "Our list of phases has no other structure of this formula, so none was compared.", "r²SCAN puts grey tin, the reference for Sn, about 0.1 eV per atom too far below white tin, the metal (against the real difference in Mehl et al., arXiv:2010.07168). So a metal's formation energy can be about 0.1 eV too high for each Sn atom, as our fit to measured intermetallics also finds, with a wide scatter. That changes its energy above the hull only where elemental Sn is a competing phase."], "structure": {"cell": {"a": 3.984, "c": 19.859}, "sites": [["Sc", "2g", 0, 0, 0.2012], ["Sc", "2g", 0, 0, 0.4005], ["Pd", "1c", 0.5, 0.5, 0], ["Pd", "2e", 0, 0.5, 0.5], ["Pd", "2h", 0.5, 0.5, 0.2002], ["Pd", "2h", 0.5, 0.5, 0.4], ["Pd", "4i", 0, 0.5, 0.1007], ["Pd", "4i", 0, 0.5, 0.3005], ["Sn", "1a", 0, 0, 0]], "relaxed_in": "r²SCAN", "before_relaxation": {"source": "a guess, made by putting other elements into another crystal's structure, and relaxing or resizing it with learned potentials", "space_group": "P4/mmm", "cell": {"a": 3.987, "c": 19.846}, "sites": [["Sc", "2g", 0, 0, 0.201], ["Sc", "2g", 0, 0, 0.4002], ["Pd", "1c", 0.5, 0.5, 0], ["Pd", "2e", 0, 0.5, 0.5], ["Pd", "2h", 0.5, 0.5, 0.2003], ["Pd", "2h", 0.5, 0.5, 0.4], ["Pd", "4i", 0, 0.5, 0.1007], ["Pd", "4i", 0, 0.5, 0.3002], ["Sn", "1a", 0, 0, 0]]}}, "values": {"formation_energy_eV_per_atom": -0.794, "energy_above_hull_meV_per_atom": 0, "cohesive_energy_eV_per_atom": 4.84, "band_gap_eV": 0.0, "states_at_fermi_level_per_eV_per_atom": 0.48, "unenhanced_sommerfeld_coefficient_mJ_per_K2_per_mol_of_atoms": 1.14, "density_g_per_cm3": 9.98, "volume_Å3_per_atom": 15.76, "magnetic_order": "none", "formation_energy_with_spin_orbit_eV_per_atom": -0.79, "band_gap_with_spin_orbit_eV": 0.0, "states_at_fermi_level_with_spin_orbit_per_eV_per_atom": 0.49, "dimensions_of_bonding": 3, "is_polar": false, "nearest_neighbours_Å": {"Sc–Pd": 2.8, "Pd–Pd": 2.81, "Pd–Sn": 2.82}, "neighbours": {"Sc1 and Sc2": "12 Pd at 2.80 to 2.82 Å [cuboctahedron]", "Pd1": "4 Sn at 2.82 Å and 8 Pd at 2.82 Å [cuboctahedron]", "Pd2, Pd3, Pd4 and Pd6": "4 Sc at 2.80 to 2.82 Å and 8 Pd at 2.81 to 2.82 Å [cuboctahedron]", "Pd5": "8 Pd (2 at 2.81 and 6 at 2.82 Å), 2 Sc at 2.82 Å and 2 Sn at 2.82 Å [cuboctahedron]", "Sn": "12 Pd at 2.82 Å [cuboctahedron]"}, "shortest_distances_of_other_pairs_Å": {"Sc–Sc": 3.95, "Sn–Sn": 3.98, "Sc–Sn": 4.0}, "lowest_mixture_of_other_formulas": [{"formula": "Sc2Pd9Sn", "space_group": "P4/mmm", "share_of_atoms": 0.6, "formation_energy_eV_per_atom": -0.746, "structure_is_from": "Alexandria"}, {"formula": "ScPd3", "space_group": "Pm-3m", "share_of_atoms": 0.4, "formation_energy_eV_per_atom": -0.867, "structure_is_from": "the Materials Project"}], "energy_above_that_mixture_meV_per_atom": 0}, "notes_on_the_results": {"notes": ["The relaxed crystal is itself among the listed phases, one built by analogy with a form of Y₄Pd₁₅Sn.", "No lower state came from starting with parallel spins."]}, "run_times": {"relaxation_and_ground_state": ["The learned potential PET-MAD, first guess at the structure, which DFT may not use (20 atoms): 15 s on 4 vCPUs (AMD EPYC).", "r²SCAN single point, 4 runs (20 atoms): from 26 s (32 k-points, spin-polarised) to 64 s (98 k-points, spin-polarised, light settings) on 4 vCPUs (Intel Xeon), summing to 2.6 min.", "r²SCAN single point (20 atoms, 676 k-points): 25 s on 16 vCPUs (Intel Xeon).", "r²SCAN relaxation, 2 runs (20 atoms, 4 steps): 10 s (128 k-points) and 60 s (676 k-points) on 16 vCPUs (Intel Xeon).", "r²SCAN single point with band energies (20 atoms, 144 k-points, bands at 96 k-points): 24 s on 16 vCPUs (Intel Xeon).", "r²SCAN single point with density of states (20 atoms, 50 k-points, 400-point k-mesh for the density of states): 14 s on 16 vCPUs (Intel Xeon).", "r²SCAN+SOC single point with density of states (20 atoms, 50 k-points, 400-point k-mesh for the density of states): 41 s on 16 vCPUs (Intel Xeon).", "Together these used 58 vCPU-minutes."]}}